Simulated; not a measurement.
{"formula": "NaFeGe2O6", "space_group": "C2/c", "property": "Bader charges", "method": {"name": "r²SCAN+U (U = 2.5 eV on Fe), with Bader's analysis of the density", "program": "our DFT code", "known_error": "In our tests on over 100 crystals, our DFT code's and VASP's mean charges of an element differed by 0.01 e in the median, and by about 0.3 e at most, in perchlorates, where our DFT code's match a calculation with all the electrons."}, "notes": ["A Bader charge is not an oxidation state: in a salt it's usually smaller, and in an alloy it also counts how the atoms share the space.", "Our own script averages the atoms' charges, and gives any maximum of the density on a bond between two like atoms of a non-metal or metalloid to those atoms.", "The remaining notes are on the crystal's structure and ground state.", "In our tests on oxides, the gap in r²SCAN with a U missed measured ones by 0.5 eV on average, and was about as often too wide as too narrow.", "r²SCAN+U can choose the wrong magnetic order, or give one to a crystal that really has none."], "structure": {"cell": {"a": 10.042, "b": 8.911, "c": 5.522, "beta": 107.65}, "sites": [["Na", "4e", 0, 0.1994, 0.25], ["Fe", "4e", 0, 0.5969, 0.25], ["Ge", "8f", 0.2121, 0.0938, 0.7698], ["O", "8f", 0.1053, 0.4187, 0.1308], ["O", "8f", 0.1382, 0.0078, 0.985], ["O", "8f", 0.1426, 0.2713, 0.6973]], "relaxed_in": "r²SCAN+U (U = 2.5 eV on Fe)", "starting_structure": "a calculated one from the Materials Project"}, "values": {"mean_charges_e": {"Na": 0.89, "Fe": 1.99, "Ge": 2.5, "O": -1.31}, "mean_basin_volumes_Å3": {"Na": 8.3, "Fe": 7.7, "Ge": 7.5, "O": 14.4}}, "ground_state": {"method": "r²SCAN+U", "program": "our DFT code", "energy_above_hull_meV_per_atom": 0, "magnetic_order": "antiferromagnetic"}, "run_times": {"this_property": ["Our DFT code, r²SCAN+U single point with Bader charges (40 atoms, 84 k-points, spin-polarised): 86 s on 16 vCPUs (AMD EPYC)."]}}